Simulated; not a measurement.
{"formula": "Y2MgRh4P3", "space_group": "P-4m2", "property": "optical response and colour of a metal", "method": {"name": "r²SCAN", "program": "dft", "known_error": "In our tests on 21 metals, its reflectance near 633 nm missed the measured one by 4 percentage points in the median, but by 19 to 28 in copper, TiN and AuAl₂, and in an earlier test by 38 in VN."}, "notes": ["The spectrum is that of independent particles, without local fields or spin–orbit coupling. The free electrons' damping isn't calculated, but taken as 0.1 eV. The transitions between bands are smeared by 0.1 eV, and their lifetimes, which would smooth peaks and dips, are left out.", "A reflectance is a flat surface's at normal incidence, and the colour is that of its mirror reflection in daylight. They and ε are means over polarisations. The film is free-standing and has that mean ε, and the sunlight is AM1.5G. The sphere is far smaller than the wavelength, and a value for a range is a mean over photon energy.", "The lowest plasmon is taken as the first energy at which ε₁ rises through zero with an ε₂ under 2, or under 5 if that zero is sharp. The strongest peak of energy loss can lie far higher. Over 8 eV ε₁ often grazes zero, so the plasmon can be many eV wide, and another zero could have counted. Its energy hasn't been tested against measurement."], "structure": {"cell": {"a": 3.922, "c": 10.641}, "sites": [["Y", "2g", 0, 0.5, 0.2612], ["Mg", "1a", 0, 0, 0], ["Rh", "1c", 0.5, 0.5, 0.5], ["Rh", "1d", 0, 0, 0.5], ["Rh", "2g", 0, 0.5, 0.8429], ["P", "1b", 0.5, 0.5, 0], ["P", "2g", 0, 0.5, 0.6305]], "relaxed_in": "r²SCAN", "starting_structure": "a calculated one from the Alexandria database"}, "values": {"unscreened_plasma_energy_of_free_electrons_eV": 3.26, "least_unscreened_plasma_energy_over_polarisations_eV": 3.18, "polarisation_of_plasmon_and_onset": "none, as they are those of the mean ε", "lowest_plasmon_eV": 18.5, "interband_onset_eV": null, "reflectance_percent": {"450 nm": 43, "550 nm": 45, "633 nm": 45, "650 nm": 46}, "permittivity_at_633_nm": {"ε1": 2.5, "ε2": 14}, "interband_ε2": {"0.5 eV": 46, "0.75 eV": 36, "1 eV": 29, "1.25 eV": 30, "1.5 eV": 20, "2 eV": 13, "3 eV": 13, "5 eV": 6.9}, "colour_CIELAB": {"L*": 73, "a*": -2, "b*": 1, "C*": 2}, "sunlight_absorbed_by_an_opaque_piece_percent": 48, "daylight_through_a_10_nm_film_percent": 30, "width_of_hyperbolic_range_eV": 0.0, "absorption_of_a_small_sphere_in_water_um2_per_um3": {"400 to 700 nm": 16, "700 to 1350 nm": 6.3}, "mean_interband_ε2_from_800_to_2500_nm": 32}, "ground_state": {"method": "r²SCAN", "program": "dft", "energy_above_hull_meV_per_atom": 56, "magnetic_order": "none"}, "notes_on_the_results": {"notes": ["The free electrons' plasma energy is 3.26 eV (3.3 across c and 3.2 along c). The mean ε₁ first rises through zero at 0.89 eV, but with an ε₂ of 32 that is too damped to count as a plasmon. The lowest zero that is sharp, or has little loss, is the plasmon at 18.50 eV.", "Up to 8 eV, the mean ε₂ of the transitions between bands has a local peak of 8.3 at 7.0 eV. It is already over 1 at 0.3 eV, the lowest energy that is looked at, so no onset is given. A clear window, in which it stays under 1 just above the plasmon, is looked for only where the plasmon lies under 5 eV.", "At 633 nm, by axis, ε is 4.0 + 15i across c and −0.46 + 11i along c.", "The absorption of a small sphere of it in water has no strong, clear peak between 0.5 and 5 eV, but rises to 50 μm² per μm³ by 5 eV. The sphere's plasmon needs ε₁ near −3.5 and a small ε₂.", "From 3.37 eV to 4.46 eV, ε₁ is negative for one polarisation and positive for another, and that is the widest of several such stretches. But to count as hyperbolic it has to be larger in size than ε₂ in both, and no such range is 0.05 eV wide. Within that stretch it comes nearest at 3.96 eV, where ε is 2.1 + 8.0i across c and −2.0 + 9.4i along c."]}, "run_times": {"this_property": ["r²SCAN single point with independent-particle optics (10 atoms, 384 k-points, 192-point k-mesh for the optics, 140 bands, k·p interpolation between the k-points): 99 s on 4 vCPUs (AMD EPYC)."]}}